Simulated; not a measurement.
{"formula": "Ca2Au7In", "space_group": "P-4m2", "property": "optical response and colour of a metal", "method": {"name": "r²SCAN", "program": "dft", "known_error": "In our tests on 21 metals, its reflectance near 633 nm missed the measured one by 4 percentage points in the median, but by 19 to 28 in copper, TiN and AuAl₂, and in an earlier test by 38 in VN."}, "notes": ["The spectrum is that of independent particles, without local fields or spin–orbit coupling. The free electrons' damping isn't calculated, but taken as 0.1 eV. The transitions between bands are smeared by 0.1 eV, and their lifetimes, which would smooth peaks and dips, are left out.", "A reflectance is a flat surface's at normal incidence, and the colour is that of its mirror reflection in daylight. They and ε are means over polarisations. The film is free-standing and has that mean ε, and the sunlight is AM1.5G. The sphere is far smaller than the wavelength, and a value for a range is a mean over photon energy.", "r²SCAN puts the filled d bands of Au too high, so any transitions from them begin too low, in a true metal by some tenths of an eV.", "The lowest plasmon is taken as the first energy at which ε₁ rises through zero with an ε₂ under 2, or under 5 if that zero is sharp."], "structure": {"cell": {"a": 4.025, "c": 13.376}, "sites": [["Ca", "2g", 0, 0.5, 0.241], ["Au", "1a", 0, 0, 0], ["Au", "1b", 0.5, 0.5, 0], ["Au", "1c", 0.5, 0.5, 0.5], ["Au", "2g", 0, 0.5, 0.6521], ["Au", "2g", 0, 0.5, 0.8514], ["In", "1d", 0, 0, 0.5]], "relaxed_in": "r²SCAN", "starting_structure": "a calculated one from the Alexandria database"}, "values": {"unscreened_plasma_energy_of_free_electrons_eV": 4.78, "least_unscreened_plasma_energy_over_polarisations_eV": 4.7, "polarisation_of_plasmon_and_onset": "none, as they are those of the mean ε", "lowest_plasmon_eV": null, "interband_onset_eV": null, "reflectance_percent": {"450 nm": 46, "550 nm": 58, "633 nm": 66, "650 nm": 67}, "permittivity_at_633_nm": {"ε1": -9.7, "ε2": 10}, "interband_ε2": {"0.5 eV": 125, "0.75 eV": 54, "1 eV": 30, "1.25 eV": 22, "1.5 eV": 15, "2 eV": 9.5, "3 eV": 7.0, "5 eV": 5.4}, "plasmonic_quality_−ε1/ε2_at_633_nm": 0.95, "colour_CIELAB": {"L*": 81, "a*": 3, "b*": 12, "C*": 13}, "sunlight_absorbed_by_an_opaque_piece_percent": 32, "daylight_through_a_10_nm_film_percent": 43, "width_of_hyperbolic_range_eV": 0.0, "absorption_of_a_small_sphere_in_water_um2_per_um3": {"400 to 700 nm": 30, "700 to 1350 nm": 4.7}, "mean_interband_ε2_from_800_to_2500_nm": 41}, "ground_state": {"method": "r²SCAN", "program": "dft", "energy_above_hull_meV_per_atom": 52, "magnetic_order": "none"}, "notes_on_the_results": {"notes": ["The free electrons' plasma energy is 4.78 eV (4.7 across c and 4.9 along c). The mean ε₁ first rises through zero at 7.66 eV, but with an ε₂ of 2.7 that is too damped to count as a plasmon. With such a loss a zero counts only if its width is under a fifth of its energy, and this one's width is more than that energy. The mean ε has no plasmon up to 23 eV.", "The mean ε₂ of the transitions between bands is already over 1 at 0.3 eV, the lowest energy that is looked at, so no onset is given.", "At 633 nm, by axis, ε is −7.5 + 9.7i across c and −14 + 11i along c. Depending on the polarisation, it reflects 62% across c and 74% along c, a contrast of 12 points.", "The absorption of a small sphere of it in water has no strong, clear peak between 0.5 and 5 eV, but rises to 81 μm² per μm³ by 5 eV. The sphere's plasmon needs ε₁ near −3.5 and a small ε₂.", "From 7.61 eV to 8 eV, the highest that is looked at, ε₁ is negative for one polarisation and positive for another, and that is the widest of several such stretches. But to count as hyperbolic it has to be larger in size than ε₂ in both, and no such range is 0.05 eV wide. Within that stretch it comes nearest at 7.96 eV, where ε is 0.37 + 2.6i across c and −0.38 + 2.5i along c."]}, "run_times": {"this_property": ["r²SCAN single point with independent-particle optics (10 atoms, 288 k-points, 157 bands, k·p interpolation between the k-points): 2.5 min on 4 vCPUs (AMD EPYC)."]}}